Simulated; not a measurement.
{"formula": "Pd3AuSn6", "space_group": "R-3m", "property": "electric field gradients and quadrupole couplings", "method": {"name": "r²SCAN", "program": "our DFT code", "known_error": "These runs use's own PAW data, which differ from the ground state's."}, "notes": ["The gradients are for atoms at rest. Vzz is the tensor's principal value of largest size. A coupling is the size of eQVzz/h, for the isotope's tabulated quadrupole moment Q (Stone, IAEA, INDC(NDS)-0833, 2021). A site's number counts its element's sites in the structure's order.", "Spin–orbit coupling is left out, which can move the gradients at and beside Au and Sn. In our tests it moved some heavy elements' by next to nothing, and Bi's in Bi₂Se₃ by over half."], "values": {"sites": {"Pd1": {"Vzz_1e21_V_per_m2": -0.56, "asymmetry": 0.0, "isotope": "105Pd", "quadrupole_coupling_size_MHz": 8.95, "highest_NQR_line_MHz": 2.68}, "Pd2": {"Vzz_1e21_V_per_m2": -1.94, "asymmetry": 0.0, "isotope": "105Pd", "quadrupole_coupling_size_MHz": 31.0, "highest_NQR_line_MHz": 9.31}, "Au": {"Vzz_1e21_V_per_m2": -21.0, "asymmetry": 0.0, "Vzz_axis": "along c (towards a neighbouring Pd)", "isotope": "197Au", "quadrupole_coupling_size_MHz": 278, "highest_NQR_line_MHz": 139}, "Sn1": {"Vzz_1e21_V_per_m2": 4.21, "asymmetry": 0.0}, "Sn2": {"Vzz_1e21_V_per_m2": 8.2, "asymmetry": 0.0}, "Sn3": {"Vzz_1e21_V_per_m2": 0.75, "asymmetry": 0.0}}}, "structure": {"cell": {"a": 4.419, "c": 39.393}, "sites": [["Pd", "3a", 0, 0, 0], ["Pd", "6c", 0, 0, 0.43], ["Au", "3b", 0, 0, 0.5], ["Sn", "6c", 0, 0, 0.073], ["Sn", "6c", 0, 0, 0.2032], ["Sn", "6c", 0, 0, 0.36]], "relaxed_in": "r²SCAN", "starting_structure": "a guess, made by putting other elements into another crystal's structure, and relaxing or resizing it with learned potentials"}, "ground_state": {"method": "r²SCAN", "program": "our DFT code", "energy_above_hull_meV_per_atom": 3, "magnetic_order": "none"}, "notes_on_the_results": {"notes": ["By Löwdin's projections in our DFT code, Au's d orbitals hold 9.63 electrons, and dxy + dx²−y² − (dxz + dyz)/2 − dz² is 0.00, with z along the axis of Vzz. These counts move charge from anions to cations, so they compare only between sites with like neighbours, and to about 0.03 electron. A positive imbalance makes Vzz more positive, but uneven p orbitals, which aren't counted, often outweigh it.", "The gradient at Pd1 and Pd2 is what is left of large parts that cancel. In our repeats of gradients over 0.3 × 10²¹ V/m² that passed our other checks, our DFT code's and VASP's sizes differed by over a quarter at 3 of 36 sites of Pd.", "The gradient at Au is less sure than the known error says. Those of linear gold(I) were 11 to 38% too small, and those of square-planar gold(III) up to 1.9 mm/s off, most of all where the measured one is near zero.", "At Pd1, Pd2, Sn1, Sn2 and Sn3, a coarser mesh of k-points may change the gradient by up to a quarter, or by 0.04 × 10²¹ V/m² where it is small."]}, "run_times": {"this_property": ["Our DFT code, r²SCAN single point with electric field gradients (10 atoms, 2,000 k-points): 3.8 min on 4 vCPUs (Intel Xeon).", "Our DFT code, r²SCAN single point with electric field gradients on a coarser k-mesh as a check (10 atoms, 1,024 k-points): 72 s on 4 vCPUs (Intel Xeon).", "Our DFT code, r²SCAN single point (10 atoms, 432 k-points): 26 s on 4 vCPUs (AMD EPYC).", "Together these used 22 vCPU-minutes."]}}